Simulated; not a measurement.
{"series": "A free film of a compound in the phase polar orthorhombic (Pca2₁) with (111) faces, 2 layers of cations thick, with its lattice free, bare", "what_changes": "the compound", "about": "These values are gathered from the members' own records, and the series may have further members that aren't given here. A pair of members is compared in the methods that have both. The methods disagree on it if two put it in opposite orders, each by more than any stated margin, and it's otherwise too close to tell if one is within that margin. Signs are counted likewise. A percentage is null where the mean size is within the margin. Agreement between methods doesn't show that they're right.", "quantities": [{"quantity": "the film's energy over the compound's usual crystal, in meV per cation", "methods_and_checks": ["Single points, in VASP unless another code is named, on r²SCAN+rVV10 structures that the learned potential PET-MAD searched, at 0 K with static nuclei. One-shot HSE06 is HSE06's energy and levels on r²SCAN+rVV10's orbitals, without self-consistency. r²SCAN+rVV10's bare surface energies, as means over Wulff shapes, against 17 measured on oxides, nearly all by calorimetry on powders: 28% off on average (our mark is 25%), and 7 are too large in size; the changes between them are 79% off (mark 50%), and 37 of 49 go the right way. This missed our marks. The measurements disagree too: monoclinic ZrO2 has 3.45 J/m² by its heat of solution (Radha et al., 2009), and 1.93 by that of adsorbing water (Drazin and Castro, 2015). r²SCAN+rVV10's shifts of the outer atoms, against 18 from diffraction on TiO2, Al2O3, MgO and ZnO: 64% off on average (our mark is 40%), and 12 are too large in size; 16 of 18 have the right sign. This missed our marks. A search with twice the effort, from another seed, found a lower form, by over 0.02 J/m², in 0 of 40 bare films that keep their phase. The largest gain was 0.00 J/m², or 0% of their mean surface energy. The records give the forms so found, but a film with no such start may have missed as much."], "members": [{"member": "HfO2", "note": "It has left its phase, as it was cut.", "r²SCAN+rVV10": 862.9, "r²SCAN": 745.2, "PBEsol": 681.5, "LDA": 772.7, "one-shot HSE06": 669.1, "HSE06": 668.4}, {"member": "ZrO2", "note": "It has left its phase, as it was cut.", "r²SCAN+rVV10": 808.8, "r²SCAN": 698.0, "PBEsol": 638.0, "LDA": 720.7, "one-shot HSE06": 630.0, "HSE06": 628.2}, {"member": "Hf0.5Zr0.5O2", "note": "It has left its phase, as it was cut.", "r²SCAN+rVV10": 844.0, "r²SCAN": 730.0, "PBEsol": 668.7, "LDA": 755.4, "one-shot HSE06": 657.4, "HSE06": 656.5}], "agreement": {"margin": 7.0, "all methods": {"on_each_member's_sign": {"agree": 3, "disagree": 0}, "on_each_pair's_order": {"agree": 3, "disagree": 0}}, "r²SCAN against r²SCAN+rVV10": {"on_each_member's_sign": {"agree": 3, "disagree": 0}, "on_each_pair's_order": {"agree": 3, "disagree": 0}, "mean_difference": -114.0, "mean_absolute_difference_as_percent_of_the_mean_size": 13.6, "mean_absolute_difference_in_changes_between_members_as_percent_of_their_mean_size": 12.8}, "PBEsol against r²SCAN+rVV10": {"on_each_member's_sign": {"agree": 3, "disagree": 0}, "on_each_pair's_order": {"agree": 3, "disagree": 0}, "mean_difference": -176.0, "mean_absolute_difference_as_percent_of_the_mean_size": 21.0, "mean_absolute_difference_in_changes_between_members_as_percent_of_their_mean_size": 19.6}, "LDA against r²SCAN+rVV10": {"on_each_member's_sign": {"agree": 3, "disagree": 0}, "on_each_pair's_order": {"agree": 3, "disagree": 0}, "mean_difference": -89.0, "mean_absolute_difference_as_percent_of_the_mean_size": 10.6, "mean_absolute_difference_in_changes_between_members_as_percent_of_their_mean_size": 3.9}, "one-shot HSE06 against r²SCAN+rVV10": {"on_each_member's_sign": {"agree": 3, "disagree": 0}, "on_each_pair's_order": {"agree": 3, "disagree": 0}, "mean_difference": -186.0, "mean_absolute_difference_as_percent_of_the_mean_size": 22.2, "mean_absolute_difference_in_changes_between_members_as_percent_of_their_mean_size": 27.7}, "HSE06 against r²SCAN+rVV10": {"on_each_member's_sign": {"agree": 3, "disagree": 0}, "on_each_pair's_order": {"agree": 3, "disagree": 0}, "mean_difference": -188.0, "mean_absolute_difference_as_percent_of_the_mean_size": 22.4, "mean_absolute_difference_in_changes_between_members_as_percent_of_their_mean_size": 25.7}}}, {"quantity": "the film's gap, in eV", "methods_and_checks": ["Single points, in VASP unless another code is named, on r²SCAN+rVV10 structures that the learned potential PET-MAD searched, at 0 K with static nuclei. One-shot HSE06 is HSE06's energy and levels on r²SCAN+rVV10's orbitals, without self-consistency. The crystals' ionisation energies in HSE06, one-shot or self-consistent, against 9 from photoemission on oxides and GaN: 7% off on average (our mark is 10%), and 3 are too large in size; the changes between them are 71% off (mark 50%), and 24 of 27 go the right way. This missed our marks. A search with twice the effort, from another seed, found a lower form, by over 0.02 J/m², in 0 of 40 bare films that keep their phase. The largest gain was 0.00 J/m², or 0% of their mean surface energy. The records give the forms so found, but a film with no such start may have missed as much. One-shot gaps are wider than self-consistent ones by 10% in TiO2, 32% in CeO2, and within 5% of them in our other compounds that had both."], "members": [{"member": "HfO2", "note": "It has left its phase, as it was cut.", "r²SCAN+rVV10": 4.94, "one-shot HSE06": 6.16, "HSE06": 6.06}, {"member": "ZrO2", "note": "It has left its phase, as it was cut.", "r²SCAN+rVV10": 4.62, "one-shot HSE06": 5.84, "HSE06": 5.75}, {"member": "Hf0.5Zr0.5O2", "note": "It has left its phase, as it was cut.", "r²SCAN+rVV10": 4.73, "one-shot HSE06": 5.96, "HSE06": 5.85}], "agreement": {"margin": 0.05, "all methods": {"on_each_member's_sign": {"agree": 3, "disagree": 0}, "on_each_pair's_order": {"agree": 3, "disagree": 0}}, "one-shot HSE06 against r²SCAN+rVV10": {"on_each_member's_sign": {"agree": 3, "disagree": 0}, "on_each_pair's_order": {"agree": 3, "disagree": 0}, "mean_difference": 1.22, "mean_absolute_difference_as_percent_of_the_mean_size": 25.7, "mean_absolute_difference_in_changes_between_members_as_percent_of_their_mean_size": 3.1}, "HSE06 against r²SCAN+rVV10": {"on_each_member's_sign": {"agree": 3, "disagree": 0}, "on_each_pair's_order": {"agree": 3, "disagree": 0}, "mean_difference": 1.12, "mean_absolute_difference_as_percent_of_the_mean_size": 23.6, "mean_absolute_difference_in_changes_between_members_as_percent_of_their_mean_size": 3.1}}}, {"quantity": "the mean strain of the free lattice, in per cent", "methods_and_checks": ["Single points, in VASP unless another code is named, on r²SCAN+rVV10 structures that the learned potential PET-MAD searched, at 0 K with static nuclei. One-shot HSE06 is HSE06's energy and levels on r²SCAN+rVV10's orbitals, without self-consistency. It hasn't been checked against measurements. A search with twice the effort, from another seed, found a lower form, by over 0.02 J/m², in 0 of 40 bare films that keep their phase. The largest gain was 0.00 J/m², or 0% of their mean surface energy. The records give the forms so found, but a film with no such start may have missed as much."], "members": [{"member": "HfO2", "note": "It has left its phase, as it was cut.", "r²SCAN+rVV10": -7.6}, {"member": "ZrO2", "note": "It has left its phase, as it was cut.", "r²SCAN+rVV10": -6.86}, {"member": "Hf0.5Zr0.5O2", "note": "It has left its phase, as it was cut.", "r²SCAN+rVV10": -7.0}]}, {"quantity": "the vacuum's level beside the polarisation's negative face, over that beside its positive one, in eV", "methods_and_checks": ["Single points, in VASP unless another code is named, on r²SCAN+rVV10 structures that the learned potential PET-MAD searched, at 0 K with static nuclei. One-shot HSE06 is HSE06's energy and levels on r²SCAN+rVV10's orbitals, without self-consistency. It hasn't been checked against measurements. A search with twice the effort, from another seed, found a lower form, by over 0.02 J/m², in 0 of 40 bare films that keep their phase. The largest gain was 0.00 J/m², or 0% of their mean surface energy. The records give the forms so found, but a film with no such start may have missed as much."], "members": [{"member": "HfO2", "note": "It has left its phase, as it was cut.", "r²SCAN+rVV10": 0.0, "r²SCAN": 0.0, "PBEsol": 0.0, "LDA": 0.0}, {"member": "ZrO2", "note": "It has left its phase, as it was cut.", "r²SCAN+rVV10": 0.35, "r²SCAN": 0.35, "PBEsol": 0.34, "LDA": 0.34}, {"member": "Hf0.5Zr0.5O2", "note": "It has left its phase, as it was cut.", "r²SCAN+rVV10": 0.39, "r²SCAN": 0.39, "PBEsol": 0.38, "LDA": 0.38}], "agreement": {"margin": 0.05, "all methods": {"on_each_member's_sign": {"agree": 2, "disagree": 0, "too_close_to_tell": 1}, "on_each_pair's_order": {"agree": 2, "disagree": 0, "too_close_to_tell": 1}}, "r²SCAN against r²SCAN+rVV10": {"on_each_member's_sign": {"agree": 2, "disagree": 0, "too_close_to_tell": 1}, "on_each_pair's_order": {"agree": 2, "disagree": 0, "too_close_to_tell": 1}, "mean_difference": 0.0, "mean_absolute_difference_as_percent_of_the_mean_size": 0.0, "mean_absolute_difference_in_changes_between_members_as_percent_of_their_mean_size": 0.0}, "PBEsol against r²SCAN+rVV10": {"on_each_member's_sign": {"agree": 2, "disagree": 0, "too_close_to_tell": 1}, "on_each_pair's_order": {"agree": 2, "disagree": 0, "too_close_to_tell": 1}, "mean_difference": -0.00667, "mean_absolute_difference_as_percent_of_the_mean_size": 2.7, "mean_absolute_difference_in_changes_between_members_as_percent_of_their_mean_size": 2.6}, "LDA against r²SCAN+rVV10": {"on_each_member's_sign": {"agree": 2, "disagree": 0, "too_close_to_tell": 1}, "on_each_pair's_order": {"agree": 2, "disagree": 0, "too_close_to_tell": 1}, "mean_difference": -0.00667, "mean_absolute_difference_as_percent_of_the_mean_size": 2.7, "mean_absolute_difference_in_changes_between_members_as_percent_of_their_mean_size": 2.6}}}]}